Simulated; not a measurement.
{"formula": "K2Ca2Ge2O7", "space_group": "P-31m", "property": "spin–orbit splittings at the band edges", "method": {"name": "r²SCAN with spin–orbit coupling", "program": "dft", "known_error": "In our tests on 11 semiconductors with no atom heavier than tellurium, r²SCAN's split-off energies were typically 5% under the measured ones (in Carrier and Wei, arXiv:cond-mat/0403409), while its gaps are usually too narrow, and its spin splittings have had only one test against measurement (Sakano et al., arXiv:1205.3005)."}, "notes": ["The bands, and so the gap, were made self-consistent with spin–orbit coupling, with no atom moved.", "The crystal has an inversion, which with time reversal keeps every level twofold, so no band's spins are split.", "The remaining notes are on the crystal's structure and ground state.", "The gap in r²SCAN is typically 20 to 30% too narrow, by our tests."], "values": {"r²SCAN_gap_without_the_coupling_eV": 4.55, "r²SCAN_gap_with_the_coupling_eV": 4.55, "valence_top_at": "L", "conduction_bottom_at": "Γ", "valence_spin_splitting_meV": 0, "valence_spin_splitting_coefficient_α_eV_Å": 0, "conduction_spin_splitting_meV": 0, "conduction_spin_splitting_coefficient_α_eV_Å": 0}, "structure": {"cell": {"a": 5.544, "c": 7.075}, "sites": [["K", "2c", "1/3", "2/3", 0], ["Ca", "2d", "1/3", "2/3", 0.5], ["Ge", "2e", 0, 0, 0.2528], ["O", "1a", 0, 0, 0], ["O", "6k", 0.308, 0, 0.3084]], "relaxed_in": "r²SCAN", "starting_structure": "a calculated one, made by putting other elements into a structure from the Materials Project or the Crystallography Open Database and relaxing it with the learned potential PET-OMat"}, "ground_state": {"method": "r²SCAN", "program": "dft", "energy_above_hull_meV_per_atom": 2, "magnetic_order": "none"}, "notes_on_the_results": {"notes": ["Without the coupling, neither edge is a threefold level that lies clear of the other bands, so no split-off energy is given."]}, "run_times": {"this_property": ["r²SCAN+SOC single point with band energies (13 atoms, 4×4×4 k-mesh, with a search for the band edges over many further k-points): 8 s on 16 vCPUs (Intel Xeon)."]}}